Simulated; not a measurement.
{"formula": "Yb4Mg3H14", "space_group": "P-62m", "property": "surface energy and band edges", "of": {"face": "(1 0 -1 2)", "terminations": ["H, with H at 0.22 Å and YbH at 0.42 Å beneath it as cut", "H, with H at 0.50 Å beneath it as cut"]}, "method": {"name": "r²SCAN on a slab", "program": "dft"}, "notes": ["The cut isn't flat, but goes round some atoms.", "The cut breaks 15.7 Yb–H (2.25 to 2.40 Å) and 10.4 Mg–H (1.81 to 2.32 Å) bonds per nm², for the two new faces together.", "The slab's two sides differ, so its energy and stress are their means, and any pair of numbers is in the order of the terminations.", "The slab is bare and stoichiometric. A learned potential (PET-OMat) chose its cut.", "The values leave out spin–orbit coupling.", "The remaining notes are on the crystal's structure and ground state.", "r²SCAN binds trivalent Yb too weakly, by about 0.6 eV for each Yb atom beyond its usual error, and divalent YbCl₂ by 0.4, in our tests against measurement.", "r²SCAN puts ytterbium's filled 4f states too high, so the real gap may be much wider than r²SCAN's.", "With spin–orbit coupling a gap in r²SCAN is usually too narrow, so it needn't be nearer the real one than the gap without."], "caution": "Some of these results are doubtful; see the notes after them.", "values": {"mean_surface_energy_J_per_m2": null, "ionisation_energy_eV": null, "electron_affinity_eV": null}, "structure": {"cell": {"a": 6.115, "c": 6.712}, "sites": [["Yb", "2c", "1/3", "2/3", 0], ["Yb", "2e", 0, 0, 0.2339], ["Mg", "3g", 0.4383, 0, 0.5], ["H", "2d", "1/3", "2/3", 0.5], ["H", "3f", 0.7367, 0, 0], ["H", "3g", 0.7739, 0, 0.5], ["H", "6i", 0.382, 0, 0.2163]], "relaxed_in": "r²SCAN", "starting_structure": "a calculated one from the Materials Project", "slab": {"atoms": 126, "thickness_A": 17.0, "surface_cell": {"a": 6.11, "b": 12.54, "gamma": 90.0}}}, "ground_state": {"method": "r²SCAN", "program": "dft", "energy_above_hull_meV_per_atom": 14, "magnetic_order": "none"}, "notes_on_the_results": {"notes": ["As cut, the slab has an electric field inside, from a polar cut or from charge that passes between its sides, and it wasn't relaxed. Another termination of this face needn't have one. Such a field tilts a slab's levels, and makes its energy depend on its thickness. So its figures are unreliable, and none is given as a value."], "on_the_method": {"known_error": "None applies, since it gives no value."}}, "run_times": {"this_property": ["The learned potential PET-OMat, first guess at the structure, which DFT may not use (21 atoms): 7 s on 4 vCPUs (Intel Xeon).", "The learned potential PET-OMat, screening and relaxations of candidate slabs, 4 runs (at most 128 atoms): from 2.7 min (1 face) to 20 min (12 faces) on 16 vCPUs, summing to 37 min.", "r²SCAN single point, 35 runs: from 12 s (21 atoms, 810 k-points) to 12 min (210 atoms, 30 k-points, cell with vacuum) on 16 vCPUs (AMD EPYC), summing to 1.8 h.", "r²SCAN single point, 4 runs (21 atoms): from 16 s (150 k-points) to 58 s (180 k-points) on 4 vCPUs (AMD EPYC), summing to 2.5 min.", "r²SCAN relaxation in a fixed cell, 14 runs (cell with vacuum): from 52 s (63 atoms, 24 k-points, 2 steps) to 9.6 min (168 atoms, 18 k-points, 9 steps) on 16 vCPUs (AMD EPYC), summing to 55 min.", "r²SCAN single point with band energies, 3 runs (bands at 17 k-points, cell with vacuum): from 5.4 min (126 atoms, 45 k-points) to 11 min (168 atoms, 36 k-points) on 16 vCPUs (AMD EPYC), summing to 26 min.", "r²SCAN single point with band energies, 2 runs (21 atoms, bands at 1 k-point): 9 s (100 k-points) and 13 s (5×5×5 k-mesh) on 4 vCPUs (AMD EPYC).", "HSE06 single point with band energies (21 atoms, 100 k-points, bands at 5 k-points): 2.2 min on 16 vCPUs (AMD EPYC).", "HSE06 single point, with its SCF unconverged, 4 runs (105 atoms, 8 k-points, cell with vacuum): 33 to 45 min each on 32 vCPUs (AMD EPYC), summing to 2.6 h.", "Together these used 144 vCPU-hours.", "These runs were for 8 cuts of its faces together."]}}